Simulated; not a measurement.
{"formula": "Ba2Ag6ZnSn", "space_group": "R-3m", "property": "Bader charges", "method": {"name": "r²SCAN, with Bader's analysis of the density", "program": "our DFT code", "known_error": "In our tests on over 100 crystals, our DFT code's and VASP's mean charges of an element differed by 0.01 e in the median, and by about 0.3 e at most, in perchlorates, where our DFT code's match a calculation with all the electrons."}, "notes": ["A Bader charge is not an oxidation state: in a salt it's usually smaller, and in an alloy it also counts how the atoms share the space.", "Our own script averages the atoms' charges, and gives any maximum of the density on a bond between two like atoms of a non-metal or metalloid to those atoms.", "Electrons between the atoms, as in an electride, count as an atom's unless the density has a maximum there.", "The values leave out spin–orbit coupling."], "structure": {"cell": {"a": 6.94, "c": 18.685}, "sites": [["Ba", "6c", 0, 0, 0.2121], ["Ag", "18h", 0.1369, 0.8631, 0.6207], ["Zn", "3a", 0, 0, 0], ["Sn", "3b", 0, 0, 0.5]], "relaxed_in": "r²SCAN", "starting_structure": "a calculated one from the Alexandria database"}, "values": {"mean_charges_e": {"Ba": 1.32, "Ag": -0.41, "Zn": 0.14, "Sn": -0.29}, "mean_basin_volumes_Å3": {"Ba": 31.1, "Ag": 25.1, "Zn": 16.1, "Sn": 31.0}}, "ground_state": {"method": "r²SCAN", "program": "our DFT code", "energy_above_hull_meV_per_atom": 81, "magnetic_order": "none"}, "run_times": {"this_property": ["Our DFT code, r²SCAN single point with Bader charges (10 atoms, 7×7×7 k-mesh): 74 s on 4 vCPUs (Intel Xeon)."]}}